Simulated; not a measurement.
{"formula": "CsRbSe", "space_group": "Pnma", "property": "relaxed structure and formation energy", "method": {"name": "r²SCAN+rVV10", "program": "dft"}, "notes": ["A learned potential took the relaxation's first steps, and DFT finished it. No distortion of lower symmetry was looked for, except any that an order of spins or orbitals brings, so the crystal may be unstable against one.", "The hull is built from a list of measured and predicted phases of these elements, in the same method. Most of those were relaxed by a learned potential and then loosely by DFT, which in a few left the potential's cell as it was.", "The formation energy is relative to bcc Cs, bcc Rb and trigonal Se.", "The gap in r²SCAN+rVV10 is typically 20 to 30% too narrow, by our tests."], "structure": {"cell": {"a": 8.696, "b": 5.418, "c": 10.205}, "sites": [["Cs", "4c", 0.0222, 0.25, 0.1843], ["Rb", "4c", 0.1525, 0.25, 0.5762], ["Se", "4c", 0.261, 0.25, 0.8933]], "relaxed_in": "r²SCAN+rVV10", "before_relaxation": {"source": "a calculated one from the Alexandria database", "space_group": "Pnma", "cell": {"a": 9.03, "b": 5.446, "c": 10.43}, "sites": [["Cs", "4c", 0.025, 0.25, 0.1754], ["Rb", "4c", 0.1456, 0.25, 0.5737], ["Se", "4c", 0.2619, 0.25, 0.8883]]}}, "values": {"formation_energy_eV_per_atom": -1.313, "energy_above_hull_meV_per_atom": 0, "cohesive_energy_eV_per_atom": 2.75, "band_gap_eV": 2.54, "gap_is_direct": true, "least_direct_gap_eV": 2.54, "density_g_per_cm3": 4.11, "volume_Å3_per_atom": 40.07, "magnetic_order": "none", "dimensions_of_bonding": 3, "is_polar": false, "nearest_neighbours_Å": {"Rb–Se": 3.37, "Cs–Se": 3.62}, "neighbours": {"Cs": "5 Se (1 at 3.62, 2 at 3.75 and 2 at 3.93 Å) [CsSe₅ square pyramid]", "Rb": "4 Se (3 at 3.37 and 1 at 3.42 Å) [RbSe₄ tetrahedron, angles 101 to 118°]", "Se": "4 Rb (3 at 3.37 and 1 at 3.42 Å) and 5 Cs (1 at 3.62, 2 at 3.75 and 2 at 3.93 Å)"}, "shortest_distances_of_other_pairs_Å": {"Cs–Rb": 3.95}, "lowest_mixture_of_other_formulas": [{"formula": "CsRb3Se2", "space_group": "Pmc2_1", "share_of_atoms": 0.667, "formation_energy_eV_per_atom": -1.286, "structure_is_from": "Alexandria"}, {"formula": "Cs2Se", "space_group": "Pnma", "share_of_atoms": 0.333, "formation_energy_eV_per_atom": -1.319, "structure_is_from": "the Materials Project"}], "energy_above_that_mixture_meV_per_atom": -16}, "notes_on_the_results": {"notes": ["Another structure of this formula, one built by analogy with a form of CsNaSe, in space group P4/nmm, lies 34 meV per atom above the crystal.", "The relaxed crystal is itself among the listed phases, one from Alexandria.", "No moments survive from a start with parallel spins.", "The band gap is direct, at Γ."], "on_the_method": {"known_error": "On compounds with a large volume per atom in our tests, it missed measured formation enthalpies by 0.06 eV per atom and volumes by 1.7% on average. Its competing phases and elements may have used any of our builds. Put on one zero, their energies agreed within 0.13 meV per atom in nine of ten, but about one magnetic run in fifty ended in another state."}}, "run_times": {"relaxation_and_ground_state": ["The learned potential PET-MAD, first guess at the structure, which DFT may not use (12 atoms): 13 s on 4 vCPUs (Intel Xeon).", "r²SCAN+rVV10 single point (12 atoms, 24 k-points, spin-polarised): 14 s on 4 vCPUs (AMD EPYC).", "r²SCAN+rVV10 relaxation, 2 runs (12 atoms): 11 s (90 k-points, 2 steps) and 12 s (24 k-points, 7 steps) on 16 vCPUs (AMD EPYC).", "r²SCAN+rVV10 single point with band energies (12 atoms, 24 k-points, bands at 58 k-points): 12 s on 16 vCPUs (Intel Xeon).", "r²SCAN+rVV10 single point with band energies (12 atoms, 24 k-points, bands at 4 k-points): 15 s on 4 vCPUs (AMD EPYC).", "Together these used 12 vCPU-minutes."]}}